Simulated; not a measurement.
{"film": "amorphous In–Sn–Zn oxide (In:Sn:Zn = 1:1:1)", "defect": "an oxygen vacancy", "series": "Oxygen vacancies in amorphous In–Sn–Zn oxide (In:Sn:Zn = 1:1:1), from site to site", "method": "Plane-wave PAW DFT in our DFT code, at the one k-point (¼, ¼, ¼) and at the film's own fixed lattice. r²SCAN found the structures, with the middle of a smooth cutoff at 330 eV in the searches and then at 540 eV. HSE06, DD-PBE0 and HISS are single points at those structures, at 510 eV. DD-PBE0 has 1/ε∞ = 0.256 of exact exchange, by the film's calculated ε∞, and HISS is a double range-separated hybrid. An even number of electrons was relaxed without spin, and then tested for a lower magnetic state in r²SCAN, but in the hybrids only at saddles with a narrow gap. \"HSE06, relaxed\" is no single point, but has each structure converged again in HSE06. At each charge DFT relaxed starting structures about the site, and for a full shell that stayed there a learned potential proposed more. The lowest form at the site was taken, which needn't be the lowest in the cell. Where hops were searched, it then settled, step by step, into any lower minimum that it reaches with its electrons kept, either over less than 0.2 eV or, if that minimum is no hop away, by a way no higher than its lowest hop. Values are for the settled form unless they say otherwise. A vacancy lies at that O site of the perfect film which is left over when all O are matched to those by the least movement, so it can move while trapped electrons stay on some of the same metals. An ionised one often settles at another site, and its main level then includes that move. Annealing, which wasn't done, would let an ionised one find lower sites and the glass close up further about it, and so raise its levels. Where no other start held two electrons, some moved metals or an O by 1 to 3 Å to make room for them, and how fast such a form arises is unknown. A formation energy has the Fermi level at the conduction edge, counts O from ½O₂ and H from ½H₂ at rest, and has Kumagai and Oba's correction for a charge's images. A level (q/q′) is the Fermi level at which those charges tie. Levels are counted from the same method's conduction edge in the perfect cell, with its atoms at rest, so a negative one is in the gap and a positive one in the band. That edge is at Γ, from a 2×2×2 mesh. Electrons that spread over more than a quarter of the atoms are the band's, and give no value. Atoms' shares and charges, lengths and harmonic wavenumbers are r²SCAN's. A free energy adds the ideal gas and three modes for each atom that comes or goes, and no other change in the film's vibrations or edges. To see whether the glass itself had relaxed, each full shell's form was undone, with any missing O put back in the best of up to 25 holes. A form one hop away wasn't, and may include such a gain. It's the end of one of the lowest few hops, and others may end lower. A metal counts as bonded to O and to H within 2.65 and 2.45 Å for In, 2.6 and 2.35 Å for Sn and 2.5 and 2.25 Å for Zn. A bond to O is broken or made if it passes that by 0.15 Å on both sides. Coordinates are in Å from the O, the vacant site, the H or the middle of two H.", "film's_making": "The film is modelled by 6 cubic and periodic cells of 150 atoms, with no surface and no hydrogen of their own. They're fully oxidised (In at +3, Sn at +4, Zn at +2), so no cation dopes them, and they have no carriers. A learned potential cooled each from a melt, at 30 K/ps from 1,900 to 700 K, at no pressure. Its cations began mixed at random, and cells so small can't show whether they would separate. 1 more of this film's cells was dropped for beginning to crystallise. r²SCAN relaxed the cells to zero pressure, though a cube keeps a shear stress, mostly of 1 to 2 GPa, and aged them: it put a vacancy (neutral, and +2) or a proton at each O, or a hydride beside each metal atom, relaxed, undid that and relaxed again, and kept forms that were over 0.04 eV lower with no O–O or metal–metal bond. A wider search can still find lower ones. A sputtered or ALD film isn't made so, and its structure may differ.", "known_errors": "A random sample of defects was repeated, across some tens of amorphous oxides of In or Sn with various other cations. At the same structures, 34 r²SCAN levels differed in VASP by 0.03 eV, and 70 formation energies by 0.05 (root mean squares; 2 and 4% of the gap). From each method's conduction edge, 136 levels lay on average 0.53 eV higher in r²SCAN than in the RPA with G₀W₀'s edge, and 0.38 higher in HSE06 (20 and 14% of G₀W₀'s gap). DD-PBE0's and HISS's differed from the RPA's by 2 and 4% of it (root mean squares), though their gaps are 19 and 23% wider. None of those was a one-electron level, or that of a hydroxyl's own search. The following tests are of the same methods in amorphous In–Ga–Zn oxides, and not in this film. At 34 sites r²SCAN's search was repeated with twice the effort and another seed. Of their 60 forms, 49 kept their energy within 0.05 eV. Seven came out lower, by up to 0.4 eV (about 30% of r²SCAN's gap), and four higher, by up to 0.75. Forms in five compositions were relaxed again in cells eight times as large, in r²SCAN at the lower cutoff and with no new search. Some bare vacancies then gave their electrons to the band, and fell by 0.4 to 1.5 eV (30% of r²SCAN's gap or more), so the small cell can hold forms that a film wouldn't. They were all three neutral ones whose filled level lay within 0.3 eV of the conduction edge, three of 13 from there to 0.7, and seven of nine at +1 within 0.6, but none of 13 deeper forms. With electrons kept at the defect, 39 levels moved by 0.05 eV (root mean square; 4% of that gap), and 81 formation energies by 0.06, but 20 others, in which more than five atoms move over 0.5 Å, by 0.18 (15%). Where the ionised vacancy barely stays at its site, how far it settles depends on the search. ", "lab_check": "Nothing that this method gives for defects in this film has been checked against measurements. Against six measured amorphous oxides with Sn or Mg, HSE06's gaps were on average 31% too narrow, and HISS's and DD-PBE0's 12 and 15% off (root mean squares). What follows is of the same method in oxides of In, Ga and Zn alone. We found no measured thermodynamic level or formation energy of this defect in an amorphous film, so those and their trends with composition are unchecked. In crystalline ZnO, each method makes the vacancy deep, with no stable +1 charge, as is observed. Its filled level's depth there was 32% (1.0 eV) less than its absorption peak's energy in HSE06, which misses our bar of 0.8 eV, and 9 to 11% less in DD-PBE0 and HISS. With no bar set, 53 neutral vacancies' filled levels in amorphous InGaZnO₄ were compared with the mean optical depths of states in two sorts of transistor, which were put down to vacancies only by comparison with DFT. On average HSE06's were 17 and 31% too shallow, DD-PBE0's 36 and 13% too deep, and HISS's within 15%. HSE06's gap of amorphous InGaZnO₄ is 21% under measured ones, and DD-PBE0's and HISS's are 8 to 9% over.", "cell": {"atoms": "In20 Sn20 Zn20 O90", "side_Å": 12.39, "film's_density_g/cm³": 6.49}, "site": "cell 6, site 88 (In3), an O that was chosen at random, apart from its cell's others", "that_O_in_the_perfect_film": {"its_metals_(and_how_many_O_each_has)": "In at 2.05 Å (5 O), In at 2.13 Å (6 O), In at 2.21 Å (6 O)", "Bader_charge_e": -1.25, "electron's_potential_energy_over_the_mean_at_O_eV": 0.09, "atoms_within_3.5_Å_xyz": "O 0.00 0.00 0.00; In 1.31 1.29 0.91; In 0.02 0.03 -2.13; In 1.05 -1.86 0.56; Zn -1.92 0.94 1.50; O 2.03 -1.23 -1.42; O -0.28 1.49 2.44; O 2.35 -0.43 1.73; O -2.08 -0.28 -2.11; O -2.36 1.90 -0.05; O 0.15 -2.94 -1.09; O -0.29 -2.37 2.15; O 3.10 1.28 -0.34"}, "cell's_gap_eV": {"r²SCAN": 0.93, "HSE06": 1.97, "DD-PBE0": 2.72, "HISS": 2.87, "HSE06, relaxed": 2.05}, "calculated_static_permittivity_in_the_correction": 15.0, "charges": [{"charge": "+2", "starting_structures": "22, of which 4 went to another place or bonding", "has_settled_at_another_O_site": {"its_metals_(and_how_many_O_each_has)": "Sn at 1.97 Å (6 O), Sn at 1.98 Å (6 O), Zn at 2.04 Å (5 O)", "Bader_charge_e": -1.28, "electron's_potential_energy_over_the_mean_at_O_eV": 0.39}, "from_the_chosen_site_Å": 5.73, "film's_change": {"furthest_move": "O by 3.30 Å", "move_over_0.5_Å": "4 O and 3 Zn", "bonds_broken": "1 In–O, 3 Sn–O and 6 Zn–O", "bonds_made": "3 In–O, 3 Sn–O and 3 Zn–O"}, "atoms_within_3.5_Å_xyz": "O -0.27 1.60 -0.16; Sn 1.03 0.81 -1.50; O -1.00 -1.44 1.01; Sn -1.87 0.49 0.64; Zn 0.90 -1.86 0.34; O 1.51 -1.10 -1.37; O 1.48 -0.73 1.85; O -0.69 0.67 -2.57; O 2.63 1.31 -0.24; O -2.82 -0.77 -0.73; Zn -1.98 -2.61 -0.37; O -1.61 2.15 1.92; Zn 3.13 0.20 1.34; O -0.98 -2.59 -2.02", "formation_energy_eV": {"r²SCAN": 1.65, "HSE06": 1.83, "DD-PBE0": 2.52, "HISS": 2.97, "HSE06, relaxed": 1.96}, "of_which_the_images'_correction_in_r²SCAN_eV": 0.33, "a_lower_form_one_hop_away": {"hop": "the vacancy moves", "barrier_in_r²SCAN_eV": 0.74, "formation_energy_eV": {"r²SCAN": 1.54, "HSE06": 1.68, "DD-PBE0": 2.36, "HISS": 2.76, "HSE06, relaxed": 1.79}}, "formation_energy_at_the_chosen_site,_before_it_settles_eV": {"r²SCAN": 3.26, "HSE06": 3.46, "DD-PBE0": 4.14, "HISS": 4.55, "HSE06, relaxed": 3.58}}, {"charge": "+1", "starting_structures": "4, of which 1 gave electrons to the conduction band", "trapped_electrons": {"of_the_highest_filled_level": "In with 4 O has 28% (and gains 0.39 e), In with 5 O has 10% (and gains 0.16 e)", "closest_of_those_metals": "In–In at 3.43 Å, against 3.54 in the perfect film"}, "film's_change": {"furthest_move": "Zn by 1.02 Å", "move_over_0.5_Å": "3 Zn and 1 O", "bonds_broken": "5 Zn–O", "bonds_made": "1 Sn–O and 3 Zn–O"}, "trapped_electrons'_Kohn–Sham_level_eV": {"r²SCAN": -0.53, "HSE06": -1.0, "DD-PBE0": -1.7, "HISS": -1.55, "HSE06, relaxed": -1.03}, "formation_energy_eV": {"r²SCAN": 3.44, "HSE06": 3.53, "DD-PBE0": 3.88, "HISS": 4.32, "HSE06, relaxed": 3.6}, "of_which_the_images'_correction_in_r²SCAN_eV": 0.09}, {"charge": "0", "starting_structures": "36", "trapped_electrons": {"of_the_highest_filled_level": "In with 4 O has 26% (and gains 0.73 e), In with 5 O has 12% (and gains 0.34 e)", "closest_of_those_metals": "In–In at 2.97 Å, against 3.54 in the perfect film"}, "film's_change": {"furthest_move": "In by 0.42 Å", "bonds_made": "1 Sn–O and 1 Zn–O"}, "atoms_within_3.5_Å_xyz": "In 1.14 1.28 0.53; In 0.11 0.21 -2.04; In 1.21 -2.03 0.70; O 2.00 -1.12 -1.35; O -0.30 1.41 2.38; Zn -2.03 1.14 1.57; O -1.99 -0.25 -1.98; O 2.28 -0.42 1.61; O -2.33 1.93 -0.08; O 0.20 -2.92 -0.96; O -0.29 -2.36 2.16; O 3.19 1.36 -0.41", "trapped_electrons'_Kohn–Sham_level_eV": {"r²SCAN": -0.71, "HSE06": -1.26, "DD-PBE0": -1.96, "HISS": -1.81, "HSE06, relaxed": -1.33}, "formation_energy_eV": {"r²SCAN": 3.17, "HSE06": 3.0, "DD-PBE0": 3.02, "HISS": 3.46, "HSE06, relaxed": 2.98}}], "level_(+2/0)_from_the_conduction_edge_eV": {"r²SCAN": 0.76, "HSE06": 0.58, "DD-PBE0": 0.25, "HISS": 0.25, "HSE06, relaxed": 0.51}, "that_level_with_the_lower_forms_one_hop_away_eV": {"r²SCAN": 0.82, "HSE06": 0.66, "DD-PBE0": 0.33, "HISS": 0.35, "HSE06, relaxed": 0.59}, "stable_charge_at_the_conduction_edge,_before_any_hop": {"r²SCAN": "+2", "HSE06": "+2", "DD-PBE0": "+2", "HISS": "+2", "HSE06, relaxed": "+2"}, "those_methods_agree_on_it": true, "levels_with_every_charge_at_the_chosen_site_eV": {"(+2/0)": {"r²SCAN": -0.05, "HSE06": -0.23, "DD-PBE0": -0.56, "HISS": -0.55, "HSE06, relaxed": -0.3}, "(+2/+1)": {"r²SCAN": 0.18, "HSE06": 0.06, "DD-PBE0": -0.26, "HISS": -0.24, "HSE06, relaxed": 0.02}, "(+1/0)": {"r²SCAN": -0.27, "HSE06": -0.53, "DD-PBE0": -0.86, "HISS": -0.85, "HSE06, relaxed": -0.62}}, "correlation_energy_U_there,_the_second_electron's_level_less_the_first's_eV": {"r²SCAN": -0.45, "HSE06": -0.59, "DD-PBE0": -0.6, "HISS": -0.62, "HSE06, relaxed": -0.64}, "notes": ["At charge +1, in r²SCAN, the highest filled level lies over the conduction edge or within 0.6 eV of it, so in a larger cell the band may take its electrons."], "note_on_the_runs": "A run of rough relaxations has up to four, with the time of all and the steps of the longest.", "run_times": ["rough r²SCAN relaxations of a search, in our DFT code, 36 runs (149 to 150 atoms): 54 to 1,574 s each on 4 vCPUs (AMD EPYC, Intel Xeon).", "relaxations with a learned potential, and not DFT, 2 runs (149 atoms): 6 to 7 s each on one shared H100.", "r²SCAN relaxation and single point, in our DFT code, 6 runs (149 to 150 atoms): 138 to 1,077 s each on 8 vCPUs (AMD EPYC, Intel Xeon).", "single points in HSE06, DD-PBE0, HISS, with the search for lower states, in our DFT code, 5 runs (149 to 150 atoms): 44 to 141 s each on one H100.", "HSE06 relaxation and single point, in our DFT code, 5 runs (149 to 150 atoms): 24 to 54 s each on one H100.", "the molecule O₂ in each method, in our DFT code (2 atoms): 66 s on one H200.", "r²SCAN force constants by finite differences, in our DFT code (150 atoms): 151 s on 8 vCPUs (AMD EPYC).", "single points in r²SCAN, HSE06, DD-PBE0, HISS, with the search for lower states, in our DFT code (150 atoms): 102 s on one H100.", "single points in HSE06, with the search for lower states, in our DFT code (150 atoms): 49 s on one H100."]}